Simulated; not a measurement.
{"formula": "Ba3MgNb2O9", "space_group": "P-3m1", "property": "point defect", "of": {"defect": "Mg on Ba's site", "site": ["Ba", "2d", "1/3", "2/3", 0.3331]}, "method": {"name": "r²SCAN supercell at one k-point, searched from several starting structures in PBEsol, relaxed in VASP, given its energies by single points in our DFT code, corrected for its size, and set against HSE06's band edges", "program": "VASP 6.6.1 for the supercells' structures, with our DFT code for their energies, our DFT code for the band edges and the permittivity, and pydefect 0.10.1 for the correction", "known_error": "This sort of defect wasn't checked systematically, but donors' levels deeper than 0.1 eV were 0.4 eV from measured ones on average, and anion vacancies' 0.6 eV; formation energies were 0.5 eV off for Schottky and Frenkel pairs, nearly all in halides, and a like calculation of neutral oxygen vacancies was 0.8 eV off. All those tests but the oxygen vacancies' had VASP's energies for the supercells, and not our DFT code's. The cells weren't relaxed again in our DFT code, which would usually change the energies only slightly."}, "notes": ["O₂ is taken as no richer than at 1000 K and 1 bar, and all else is at 0 K.", "The remaining notes are on the crystal's structure and ground state.", "In a wide-gap oxide of Ti, V, Nb, Ta, Mo or W, the gap in r²SCAN is typically 0 to 15% below the measured edge of absorption, by our tests."], "caution": "Some of these results are doubtful; see the notes after them.", "structure": {"cell": {"a": 5.785, "c": 7.1}, "sites": [["Ba", "1a", 0, 0, 0], ["Ba", "2d", "1/3", "2/3", 0.3331], ["Mg", "1b", 0, 0, 0.5], ["Nb", "2d", "1/3", "2/3", 0.8212], ["O", "3e", 0.5, 0, 0], ["O", "6i", 0.1718, 0.8282, 0.6745]], "relaxed_in": "r²SCAN", "starting_structure": "a measured one from the Crystallography Open Database"}, "values": {"host_band_gap_eV": 4.27, "stable_charges": [2, 0], "further_charges_may_be_stable": true, "transition_levels": [{"charges": "+2/0", "above_valence_band_eV": 0.93, "below_conduction_band_eV": 3.35}], "formation_energy_with_fermi_level_at_valence_band_top_eV": {"+2": null, "0": 2.17}, "formation_energy_with_fermi_level_in_mid_gap_eV": 2.17, "growth_for_these_energies": {"favours_the_defect": "most", "chemical_potentials_from_elements_at_0_K_eV": {"Mg": -4.85, "Ba": -5.92}, "in_equilibrium_with": ["solid Mg₄Nb₂O₉ from the Materials Project"]}, "opposite_growth": {"chemical_potentials_from_elements_at_0_K_eV": {"Mg": null, "Ba": null}, "in_equilibrium_with": null, "adds_to_formation_energy_eV": null}}, "ground_state": {"method": "r²SCAN", "program": "our DFT code", "energy_above_hull_meV_per_atom": 0, "magnetic_order": "none"}, "notes_on_the_results": {"notes": ["Charges from +2 to −2 were calculated, in a supercell of 90 atoms whose images lie 10.0 Å apart. There, at one mean-value k-point, away from Γ, VASP relaxed 16 defect structures with PBEsol, and then, with r²SCAN, the best at each charge that the defect held. A relaxation stops, often at its first step in the second functional, once it is predicted to gain under 4 meV more in the first or 8 meV in the second, and that gain is counted. One that runs out of steps may have up to 50 meV left. The size correction (after Kumagai and Oba) uses a static permittivity of 27 to 45 by axis. Of two sites it is on the one that is lowest at a charge of 0, by 0.13 eV in PBEsol. Its other charges were started only there, and on another site its levels may differ.", "Aligned by the mean electrostatic potential, HSE06's valence-band top lies 0.74 eV below r²SCAN's, and its conduction-band bottom 0.30 eV above r²SCAN's, whose gap is 3.24 eV with the supercell's settings. Unless it is said below, a deep level stays put while those edges move, so its depth changes by that edge's shift.", "The formation energies and levels are from single points in our DFT code with r²SCAN, at the same k-point, on the structures that VASP relaxed: the perfect cell's and the defect's at charges of +2 and 0, and also as the trapped hole distorts it. The elements' energies are our DFT code's too, as the chemical potentials are. The structures, the spins, the orbitals that decide which states count and the relaxation that follows a capture are VASP's. So are r²SCAN's own gap and band edges above, and the energy by which the perfect crystal traps a carrier, which therefore compares only roughly with the energies here.", "The level (+2/0) takes more than one electron at once, but there the charge +1 lies 0.04 eV higher with its hole self-trapped (and its self-interaction taken out), so near that a negative U isn't shown.", "At a charge of 0, it has 6 O at 2.03 to 3.09 Å and 2 Nb at 3.02 to 3.14 Å, where Ba had 12 O at 2.90 Å and 4 Nb at 3.47 to 3.52 Å (of which 2 Nb are now 3.73 to 4.37 Å away and 6 O are now 3.11 to 3.89 Å away), and lies 1.0 Å off the site. At a charge of +2, it has 6 O at 2.07 to 3.08 Å and 2 Nb at 2.97 to 3.10 Å, where Ba had 12 O at 2.90 Å and 4 Nb at 3.47 to 3.52 Å (of which 2 Nb are now 4.17 Å away and 6 O are now 3.18 to 3.77 Å away), and lies 1.0 Å off the site, and one O atom has moved 1.6 Å towards the defect's site.", "The following capture's numbers are only for information, and aren't settled, since one of its two states is never stable. At a charge of +1 the defect can capture an electron from the conduction-band bottom, which frees 3.39 eV. The atoms then move, by 4.9 amu^½ Å in mass-weighted distance, and give 1.37 eV to phonons, so the emission peaks at 2.01 eV. Of that relaxation, 0.28 eV is the correction for the cell's size, mostly for the ions' polarisation beyond it. The motion and its forces are only those within the cell. By the forces that set off that motion, the phonons' mean energy is 57 meV, and so the Huang–Rhys factor is 24. That makes the band 0.66 eV wide at half its height in the cold, and 0.74 eV at 300 K. The two states' parabolas cross 0.74 eV up, which is the classical barrier to capture without light. Any error in HSE06's gap passes into these energies. This capture is at the level (+1/0), 0.88 eV above the valence-band top and 3.39 eV below the conduction-band bottom. That isn't among the levels above, since the state at a charge of +1 misses being stable by 0.04 eV where it comes nearest. In that state the hole traps itself. It is shared by two O, which close from 2.78 to 2.33 Å and hold 48% and 41% of its orbital.", "With the Fermi level at the valence-band top, the formation energy is 1.29 eV at a charge of +1. By these runs that charge is never stable.", "By this method, but for the move of the valence-band top to HSE06's, the last hole at a charge of +2 is bound hardly more deeply, if at all, than one that traps itself in the perfect crystal, which gains 0.48 eV with its self-interaction avoided. So it may belong or pass to the host, and that charge may not be stable. An electron that might trap itself beside it wasn't sought. Places off the site weren't searched at a charge of 0, and so small an ion may lie lower at one. This Mg has no valence electron left to give once the defect's charge is 0, so at +2 the further holes are on the host's atoms, some of which may have formed a new bond. Only the nearest neighbours are listed, so longer bonds may be left out. In such a compound of Nb, HSE06's gap may be too wide as well as too narrow, and the levels' depths err with it. The edges' error also passes into the formation energies of charged states, and of those with a shallow or localised carrier.", "With two or more holes, this defect may have a lower structure than the search found, since the atoms around it can then bond or move in more ways than were tried. So the values that this is likeliest to change aren't given, and the others are for the structures that were found.", "A further or more stable competing phase may rule out the chemical potentials that this study found for the opposite growth, so those potentials aren't given."]}, "run_times": {"this_property": ["Our DFT code, r²SCAN single point, 5 runs: from 8 s (15 atoms, 4×4×4 k-mesh) to 36 s (90 atoms, 1 k-point) on 4 vCPUs, summing to 2.3 min.", "Our DFT code, HSE06 single point with band energies (15 atoms, 36 k-points, bands at 2 k-points): 39 s on 16 vCPUs (AMD EPYC).", "Our DFT code, r²SCAN single point with band energies, 2 runs (15 atoms, 100 k-points): 9 s (bands at 4 k-points) and 14 s (bands at 16 k-points) on 4 vCPUs.", "Our DFT code, r²SCAN DFPT Γ-point phonons, permittivity and Born charges with their ground state (15 atoms, 4×4×4 k-mesh, further k-points of its own for the field's response): 44 s on 16 vCPUs (Intel Xeon).", "pydefect, finite-size charge corrections, 23 runs: 2 to 5 s each on 4 vCPUs, summing to 66 s.", "Its runs, timed or not, include those on the perfect crystal, and any on an element, but not those behind its hull of competing phases."]}}